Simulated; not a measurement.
{"formula": "Cs3AlH6", "space_group": "Fm-3m", "property": "refractive index and optical absorption", "method": {"name": "r²SCAN by independent particles, moved to HSE06's gap, without excitons, local fields, phonons or spin–orbit coupling", "program": "dft", "known_error": "In our tests on 54 crystals with direct gaps over 1.2 eV, it missed the refractive index measured below the gap by 3% on average, while Abbe numbers were about a quarter too high, and absorption near the edge was often only half the measured."}, "notes": ["The onsets share the error of HSE06's gap. In our tests on 150 semiconductors to which it gave 1 to 4 eV, HSE06 missed the measured gap by 0.3 eV on average, and was up to about 1 eV too narrow in ionic ones.", "The remaining notes are on the crystal's structure and ground state.", "The gap in r²SCAN is typically 20 to 30% too narrow, by our tests."], "caution": "The crystal's structure or ground state is in some doubt; see the notes after the results.", "structure": {"cell": {"a": 9.201}, "sites": [["Cs", "4a", 0, 0, 0], ["Cs", "8c", 0.25, 0.25, 0.25], ["Al", "4b", 0.5, 0.5, 0.5], ["H", "24e", 0.3075, 0, 0]], "relaxed_in": "r²SCAN", "starting_structure": "a calculated one from the Alexandria database"}, "values": {"refractive_index_at_long_wavelengths": 1.81, "electronic_permittivity": 3.26, "refractive_index_at_589_nm": 1.85, "abbe_number": 23, "onset_of_direct_absorption_at_1_per_μm_eV": 4.12, "onset_above_band_gap_eV": 0.69, "onset_of_direct_absorption_at_10_per_μm_eV": 4.64, "direct_absorption_at_589_nm_per_μm": 0, "efficiency_of_an_ideal_solar_cell_0.5_μm_thick_by_direct_absorption_percent": 0.0}, "ground_state": {"method": "r²SCAN", "program": "dft", "energy_above_hull_meV_per_atom": 9, "magnetic_order": "none"}, "notes_on_the_results": {"notes": ["Every transition is moved up by 0.55 eV, which makes the least direct gap 3.93 eV, as in HSE06. The band gap in HSE06 is 3.43 eV, and without phonons nothing is absorbed between the two.", "The transition across r²SCAN's least direct gap, at X, is forbidden or nearly so: its Kane energy 2|p|²/m is under 0.01 eV. The first transition at that point whose mean Kane energy is 1 eV or more lies 1.32 eV higher.", "Up to 11 eV, the mean ε₂, smoothed by 0.1 eV, has peaks of 2.8 at 5.4 eV, 4.9 at 6.4 eV, 4.4 at 8.1 eV and 1.7 at 9.4 eV.", "The remaining notes are on the crystal's structure and ground state.", "Learned potentials relaxed some other structures of this formula and put them higher, and DFT didn't calculate them, so one may still be lower."]}, "run_times": {"this_property": ["HSE06 single point with band energies (10 atoms, 4×4×4 k-mesh, bands at 1 k-point): 12 s on 16 vCPUs (Intel Xeon).", "r²SCAN single point with independent-particle optics (10 atoms, 5×5×5 k-mesh, 57 bands, k·p interpolation between the k-points): 22 s on 4 vCPUs (Intel Xeon).", "r²SCAN single point with independent-particle optics (10 atoms, 5×5×5 k-mesh, 1 k-point for the optics, 19 empty bands): 8 s on 4 vCPUs (Intel Xeon).", "Together these used 5.2 vCPU-minutes."]}}